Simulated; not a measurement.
{"formula": "Ca3IrSn3", "space_group": "C2/m", "property": "relaxed structure and formation energy", "method": {"name": "r²SCAN", "program": "dft", "known_error": "On alloys and other crystals with few anions or none in our tests, it missed measured formation enthalpies by 0.05 eV per atom and volumes by 1.5% on average. Its competing phases and elements may have used any of our builds. Put on one zero, their energies agreed within 0.13 meV per atom in nine of ten, but about one magnetic run in fifty ended in another state."}, "notes": ["A learned potential took the relaxation's first steps, and DFT finished it. No distortion of lower symmetry was looked for, except any that an order of spins or orbitals brings, so the crystal may be unstable against one.", "The values with spin–orbit coupling rest on a further run, with no atom moved. All the others leave it out.", "The hull is built from a list of measured and predicted phases of these elements, in the same method. Most of those were relaxed by a learned potential and then loosely by DFT, which in a few left the potential's cell as it was.", "In our tests the cohesive energies of 22 transition metals missed by 0.4 eV per atom on average, and a compound carries its elements' errors in proportion.", "The states at the Fermi level are averaged over about 0.1 eV.", "A label such as Ca1 counts that element's sites, in the structure's order.", "The formation energy is relative to fcc Ca, fcc Ir and grey Sn.", "Our list of phases has no other structure of this formula, so none was compared.", "r²SCAN puts grey tin, the reference for Sn, about 0.1 eV per atom too far below white tin, the metal (against the real difference in Mehl et al., arXiv:2010.07168). So a metal's formation energy can be about 0.1 eV too high for each Sn atom, as our fit to measured intermetallics also finds, with a wide scatter. That changes its energy above the hull only where elemental Sn is a competing phase."], "structure": {"cell": {"a": 11.262, "b": 4.607, "c": 15.261, "beta": 109.16}, "sites": [["Ca", "4i", 0.0221, 0, 0.3852], ["Ca", "4i", 0.0985, 0, 0.919], ["Ca", "4i", 0.2408, 0, 0.2398], ["Ir", "4i", 0.2576, 0, 0.6113], ["Sn", "4i", 0.3426, 0, 0.4618], ["Sn", "4i", 0.3837, 0, 0.9226], ["Sn", "4i", 0.4661, 0, 0.7599]], "relaxed_in": "r²SCAN", "before_relaxation": {"source": "a calculated one from the Alexandria database", "space_group": "C2/m", "cell": {"a": 11.295, "b": 4.612, "c": 15.362, "beta": 108.87}, "sites": [["Ca", "4i", 0.0213, 0, 0.3847], ["Ca", "4i", 0.0984, 0, 0.9186], ["Ca", "4i", 0.2405, 0, 0.2403], ["Ir", "4i", 0.2585, 0, 0.613], ["Sn", "4i", 0.3436, 0, 0.4626], ["Sn", "4i", 0.3831, 0, 0.9229], ["Sn", "4i", 0.4682, 0, 0.7606]]}}, "values": {"formation_energy_eV_per_atom": -0.712, "energy_above_hull_meV_per_atom": 0, "cohesive_energy_eV_per_atom": 4.02, "band_gap_eV": 0.0, "states_at_fermi_level_per_eV_per_atom": 0.47, "unenhanced_sommerfeld_coefficient_mJ_per_K2_per_mol_of_atoms": 1.1, "density_g_per_cm3": 5.94, "volume_Å3_per_atom": 26.71, "magnetic_order": "none", "formation_energy_with_spin_orbit_eV_per_atom": -0.708, "band_gap_with_spin_orbit_eV": 0.0, "states_at_fermi_level_with_spin_orbit_per_eV_per_atom": 0.48, "dimensions_of_bonding": 3, "is_polar": false, "nearest_neighbours_Å": {"Ir–Sn": 2.65, "Sn–Sn": 2.9, "Ca–Ir": 3.17, "Ca–Sn": 3.19}, "neighbours": {"Ca1": "4 Ir (1 at 3.17, 2 at 3.37 and 1 at 3.60 Å), 7 Sn at 3.23 to 3.51 Å and 4 Ca (1 at 3.70, 1 at 3.82 and 2 at 3.96 Å)", "Ca2": "7 Sn at 3.19 to 3.35 Å and 2 Ca at 3.79 and 3.83 Å", "Ca3": "6 Sn at 3.20 to 3.34 Å, 2 Ir at 3.23 Å and 4 Ca (1 at 3.79, 1 at 3.82 and 2 at 3.96 Å)", "Ir": "4 Sn (2 at 2.65, 1 at 2.68 and 1 at 2.75 Å) and 6 Ca at 3.17 to 3.60 Å", "Sn1": "3 Ir (2 at 2.65 and 1 at 2.75 Å), 6 Ca at 3.20 to 3.51 Å and 1 Sn at 3.35 Å", "Sn2": "2 Sn at 2.90 and 2.92 Å and 7 Ca at 3.19 to 3.35 Å", "Sn3": "1 Ir at 2.68 Å, 1 Sn at 2.92 Å and 7 Ca at 3.23 to 3.32 Å"}, "lowest_mixture_of_other_formulas": [{"formula": "Ca2IrSn2", "space_group": "C2/m", "share_of_atoms": 0.714, "formation_energy_eV_per_atom": -0.689, "structure_is_from": "OQMD"}, {"formula": "CaSn", "space_group": "Cmcm", "share_of_atoms": 0.286, "formation_energy_eV_per_atom": -0.75, "structure_is_from": "the Materials Project"}], "energy_above_that_mixture_meV_per_atom": -6}, "notes_on_the_results": {"notes": ["The relaxed crystal is itself among the listed phases, one from Alexandria.", "No lower state came from starting with parallel or opposed spins."]}, "run_times": {"relaxation_and_ground_state": ["The learned potential PET-MAD, first guess at the structure, which DFT may not use (14 atoms): 16 s on 4 vCPUs (Intel Xeon).", "r²SCAN single point (14 atoms, 30 k-points, spin-polarised): 25 s on 4 vCPUs (AMD EPYC).", "r²SCAN single point, 10 runs: from 7 s (14 atoms, 120 k-points, light settings) to 41 s (28 atoms, 60 k-points, spin-polarised, light settings) on 16 vCPUs (AMD EPYC), summing to 3.6 min.", "r²SCAN relaxation (14 atoms, 120 k-points, 6 steps): 22 s on 16 vCPUs (AMD EPYC).", "r²SCAN single point with band energies (14 atoms, 144 k-points, bands at 182 k-points): 30 s on 16 vCPUs (AMD EPYC).", "r²SCAN single point with density of states (14 atoms, 64 k-points, 512-point k-mesh for the density of states): 23 s on 16 vCPUs (AMD EPYC).", "r²SCAN+SOC single point with density of states (14 atoms, 64 k-points, 512-point k-mesh for the density of states): 62 s on 16 vCPUs (AMD EPYC).", "Together these used 98 vCPU-minutes."]}}